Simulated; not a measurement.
{"formula": "VMo2Al", "space_group": "P4_2/mmc", "property": "Bader charges", "method": {"name": "r²SCAN, with Bader's analysis of the density", "program": "our DFT code", "known_error": "In our tests on over 100 crystals, our DFT code's and VASP's mean charges of an element differed by 0.01 e in the median, and by about 0.3 e at most, in perchlorates, where our DFT code's match a calculation with all the electrons."}, "notes": ["A Bader charge is not an oxidation state: in a salt it's usually smaller, and in an alloy it also counts how the atoms share the space.", "Our own script averages the atoms' charges, and gives any maximum of the density on a bond between two like atoms of a non-metal or metalloid to those atoms.", "Electrons between the atoms, as in an electride, count as an atom's unless the density has a maximum there."], "values": {"mean_charges_e": {"V": 0.51, "Mo": -0.65, "Al": 0.79}, "mean_basin_volumes_Å3": {"V": 12.1, "Mo": 18.3, "Al": 9.9}}, "structure": {"cell": {"a": 4.924, "c": 4.846}, "sites": [["V", "2e", 0, 0, 0.25], ["Mo", "4k", 0.2482, 0.5, 0.5], ["Al", "2c", 0, 0.5, 0]], "relaxed_in": "r²SCAN", "starting_structure": "a calculated one from the Open Quantum Materials Database"}, "ground_state": {"method": "r²SCAN", "program": "our DFT code", "energy_above_hull_meV_per_atom": 25, "magnetic_order": "none"}, "notes_on_the_results": {"notes": ["The remaining notes are on the crystal's structure and ground state.", "Another structure of this formula, one from OQMD in space group Ama2, lies 19 meV per atom below the crystal."]}, "run_times": {"this_property": ["Our DFT code, r²SCAN single point with Bader charges (8 atoms, 686 k-points): 30 s on 4 vCPUs (Intel Xeon)."]}}